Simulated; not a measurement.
{"formula": "In2Te3", "space_group": "I4_1md", "property": "Pockels effect", "method": {"name": "r²SCAN perturbation theory for χ⁽²⁾, the Raman tensors and the Born charges, and r²SCAN+rVV10 finite displacements for the vibrations at Γ, in a clamped cell at 0 K and at low optical frequency", "program": "The DFT code, with our own scripts for combining those by Veithen, Gonze and Ghosez's formula", "known_error": "In our tests on three crystals whose gaps in r²SCAN are under 1.5 eV, CdSe's r was 0.9 times the measured one, GaAs's 1.4 times, and CuCl's had the wrong sign."}, "notes": ["r is in Voigt's notation, with x, y and z along a, b and c. Symmetry gives the entries that aren't listed, and all change sign in the inverted crystal.", "Each largest value is over all polarisations of the light and directions of the field. The field's sense, which isn't given, is the one that makes r positive, and its parts' signs follow that.", "A field E changes the refractive index n by −n³rE/2.", "The values leave out spin–orbit coupling.", "The remaining notes are on the crystal's structure and ground state.", "The gap in r²SCAN+rVV10 is typically 20 to 30% too narrow, by our tests.", "With spin–orbit coupling a gap in r²SCAN+rVV10 is usually too narrow, so it needn't be nearer the real one than the gap without."], "caution": "The crystal's structure or ground state is in some doubt; see the notes after the results.", "structure": {"cell": {"a": 8.071, "c": 12.424}, "sites": [["In", "8b", 0, 0.2342, 0], ["Te", "4a", 0, 0, 0.6119], ["Te", "8b", 0, 0.2385, 0.2251]], "relaxed_in": "r²SCAN+rVV10", "starting_structure": "a calculated one from the Alexandria database"}, "values": {"largest_r_pm_per_V": 2.44, "largest_n3r_pm_per_V": 37.9, "largest_n3r_over_the_permittivity_along_the_field_pm_per_V": 4.66, "of_the_largest_r": {"light_polarised": "along c", "field": "along c", "electrons_part_pm_per_V": 1.94, "ions_part_pm_per_V": 0.5, "clamped_permittivity_along_the_field": 8.14, "vibrations_that_give_most": [{"frequency_cm-1": 74, "part_pm_per_V": 0.91, "kinetic_energy": "56% on Te and 44% on In"}, {"frequency_cm-1": 121, "part_pm_per_V": -0.69, "kinetic_energy": "96% on Te"}, {"frequency_cm-1": 153, "part_pm_per_V": 0.4, "kinetic_energy": "57% on Te and 43% on In"}]}, "r_pm_per_V": {"r33": -2.44, "r13": 1.1, "r51": -0.41}, "electrons_parts_pm_per_V": {"r33": -1.94, "r13": 0.69, "r51": 0.75}, "ions_parts_pm_per_V": {"r33": -0.5, "r13": 0.41, "r51": -1.16}, "refractive_indices_for_light_polarised": {"across c": 2.603, "along c": 2.493}}, "ground_state": {"method": "r²SCAN+rVV10", "program": "dft", "energy_above_hull_meV_per_atom": 39, "magnetic_order": "none"}, "notes_on_the_results": {"notes": ["The electrons' response keeps r²SCAN's own gap, which is about 1.7 eV on its k-mesh, though a mesh can miss the band edges. The cell is clamped, as above its acoustic resonances, so the part that a piezoelectric strain adds is left out.", "The product n³r is largest for about the same light and field as r.", "The ratio of n³r to the clamped permittivity along the field is largest for about the same light and field as r.", "The remaining notes are on the crystal's structure and ground state.", "The crystal lies 39 meV per atom above another structure of this formula, one from our own calculations in space group Cc."]}, "run_times": {"this_property": ["r²SCAN DFPT Raman tensors and χ⁽²⁾ with their ground state (10 atoms, 3×3×3 k-mesh, 6×6×6 k-mesh for the density and further k-points of its own for the field's response): 7.0 min on 16 vCPUs (AMD EPYC).", "r²SCAN+rVV10 finite-difference Γ-point phonons with their ground state (10 atoms, 75 k-points): 75 s on 16 vCPUs (AMD EPYC).", "r²SCAN DFPT permittivity and Born charges with their ground state (10 atoms, 75 k-points, further k-points of its own for the field's response): 66 s on 16 vCPUs (AMD EPYC).", "Together these used 2.5 vCPU-hours."]}}